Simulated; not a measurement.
{"formula": "PbSn3Te4", "space_group": "Pm-3m", "property": "a calculation that gave no result", "of": {"calculation": "a search for hops in a learned potential", "settings": {"ion": "Te", "by": "interstitial"}}, "method": {"name": "a search for hops in a learned potential, for the crystal as relaxed in r²SCAN+rVV10", "program": "UPET 0.3.1, and the DFT code"}, "notes": ["The remaining notes are on the crystal's structure and ground state.", "Without spin–orbit coupling, the gap in r²SCAN+rVV10 of a compound of Pb, Bi or Po can be far wider than the real one, as it is in PbTe and Bi₂Te₃."], "structure": {"cell": {"a": 6.375}, "sites": [["Pb", "1a", 0, 0, 0], ["Sn", "3c", 0, 0.5, 0.5], ["Te", "1b", 0.5, 0.5, 0.5], ["Te", "3d", 0.5, 0, 0]], "relaxed_in": "r²SCAN+rVV10", "starting_structure": "an ordered model of a disordered alloy, made by putting other elements into a structure from the Materials Project or the Crystallography Open Database and relaxing it with the learned potential PET-OMat"}, "ground_state": {"method": "r²SCAN+rVV10", "program": "dft", "energy_above_hull_meV_per_atom": 5, "magnetic_order": "none"}, "notes_on_the_results": {"notes": ["No barrier is given for interstitial Te, since the learned potential PET-MAD lets the extra Te bond to another, as a neutral atom would and an ion wouldn't, so it may have missed the ion's own hops. So DFT had no sound path to calculate. The search ran in the learned potential PET-MAD, in a supercell of 64 atoms that repeats every 12.7 Å, with the crystal's lattice held. The interstitial and its saddles were then relaxed again in a cell of 256 atoms (22.1 Å), whose energies are given. The potential has no notion of charge. The interstitial can rest in several forms. Form A is at (0.28, 0.28, 0.45), with 2 Sn at 2.85 Å, 1 more Sn at 3.44 Å, 2 Pb at 3.85 to 4.26 Å, 2 Te at 2.78 to 2.97 Å and 2 more Te at 3.81 Å. Form B, which is 0.10 eV higher, is a pair of Te atoms 2.68 Å apart that share one Te1 site. Energies are counted from the interstitial's lowest form. The interstitial's lowest hops are one from form A to form A, in which 2 atoms move together, by 3.64 and 2.53 Å, with its saddle at 0.03 eV; one from form A to form A, in which 2 atoms move together, by 2.53 and 2.53 Å, at 0.03 eV; one from form A to form A, in which 2 atoms move together, by 3.65 and 3.65 Å, at 0.04 eV; one from form A to form A, in which 2 atoms move together, by 3.64 and 3.64 Å, at 0.04 eV; one from form A to form A, in which 2 atoms move together, by 2.02 and 2.02 Å, at 0.06 eV. Of 27 candidate hops, 10 were followed to a saddle. As the potential relaxes them, without DFT, the hops that it followed to a saddle cross the crystal in all three directions at 0.03 eV. That figure doesn't count as a value. As the potential relaxes it, a form of the interstitial has equivalent places 0.7 Å apart, which the search counts as one. No saddle was sought for the step between them, so if the path needs that step, the barrier may be higher. Every barrier, place, length and energy here, but the perfect crystal's, comes from structures that the learned potential relaxed and DFT didn't. In the supercell the potential has 0.10 eV for the saddle that limits its own easiest path, and on the same structures, with no atom moved, a second potential, PET-OMat, has 0.06 eV."]}, "run_times": {"this_calculation": ["The learned potential PET-MAD, relaxations and nudged elastic bands for an interstitial's hops (65 atoms, at least 10 paths, minima and saddles relaxed again with 257 atoms): 14 min on 16 vCPUs (Intel Xeon)."]}}